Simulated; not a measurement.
{"material": "A free film of polar orthorhombic (Pca2₁) ZrO2 with (111) faces, 5 layers of cations thick, in a 1×2 cell, at its crystal's own lattice, with 1 × (F⁻ added on the polarisation's positive face and O replaced by F on its negative one) in the cell", "series": ["A free film of polar orthorhombic (Pca2₁) ZrO2 with (111) faces, 5 layers of cations thick, in a 1×2 cell, at its crystal's own lattice. What changes is what cancels the polarisation's bound charge.", "A free film of a compound in the phase polar orthorhombic (Pca2₁) with (111) faces, 5 layers of cations thick, in a 1×2 cell, at its crystal's own lattice, with 1 × (F⁻ added on the polarisation's positive face and O replaced by F on its negative one) in the cell. What changes is the compound.", "A free film of polar orthorhombic (Pca2₁) ZrO2 with (111) faces, 5 layers of cations thick, in a 1×2 cell, at its crystal's own lattice, with n × (F⁻ added on the polarisation's positive face and O replaced by F on its negative one) in the cell. What changes is the number n."], "method": "Plane-wave PAW DFT in VASP 6.6.1, with static nuclei and a 600 eV cutoff, on a neutral periodic film of Zr40O79F2 with 14 Å of vacuum and a dipole correction. It was cut from the crystal's r²SCAN+rVV10 structure (indexed on a cell of 5.273, 5.062 and 5.085 Å at 90.0°, 90.0° and 90.0°), with a face of 7.175 × 14.619 Å at 60.8°. Energies are on a 1×1 k-mesh that is shifted off Γ. Levels are on a 2×1 one with Γ, which can miss a band's edge, and so are HSE06's energies, as differences from r²SCAN+rVV10's. One-shot HSE06 is HSE06's energy and levels on r²SCAN+rVV10's orbitals, without self-consistency. There is no vibrational energy, substrate or electrode. The learned potential PET-MAD, with an electrostatic term of ours, relaxed 768 arrangements of a face on 1 cut of the crystal, with the inside held, and then 48 whole films. With its steps, r²SCAN+rVV10 relaxed 3 structures, and this is the lowest that keeps the phase. The others ended +0.20 and +0.23 eV from it. No larger cell was searched, and no other phase unless the film fell into it. Its cations were cut only as they can be in the face's smallest cell. Every atom was free, with no symmetry. The other functionals' values are single points on that structure and on its crystal's. By our own marks, a film keeps its phase if at most a twentieth of its middle layers' bonds break, as few are new, and as vectors they lie within 0.35 Å of the crystal's on average. A bond that moves by over 1.2 Å counts as broken.", "known_errors": ["We have no measured energy for this sort of ending.", "The crystals' ionisation energies in HSE06, one-shot or self-consistent, against 9 from photoemission on oxides and GaN: 7% off on average (our mark is 10%), and 3 are too large in size; the changes between them are 71% off (mark 50%), and 24 of 27 go the right way. This missed our marks.", "A search with twice the effort, from another seed, found a lower form, by over 0.02 J/m², in 3 of 34 films with an ending or moved ions that keep their phase. The largest gain was 0.09 J/m², or 8% of their mean surface energy.", "The records give the forms so found, but a film with no such start may have missed as much.", "In PBEsol, Quantum ESPRESSO's energies for each area differ from VASP's by 1.1% on average, in 82 of our bare films.", "On average over the 319 of our bare ZrO2 films that had both, one-shot HSE06 differs from self-consistent HSE06 by 0.2% in the energy for each area, +0.05 eV (+0.6%) in the ionisation energy and +0.12 eV (+2.4%) in the gap."], "doubts": ["Some of these results are doubtful; see the notes after them."], "thickness_at_the_crystal's_density_nm": 1.48, "r²SCAN+rVV10_phase": "Of the 106 bonds that its middle has as cut, it has broken 0, and it has made 0 new. As vectors they lie 0.06 Å from the crystal's. The coordination there is 6.7. So it keeps its phase.", "energies": {"about": "The film's energy over that of its crystal and the gases, for the area of its two faces, so it's their mean. The cell takes up 2 HF and gives off 1 H2O, as free molecules at 0 K.", "excess_energy_J_per_m2": {"r²SCAN+rVV10": 1.263, "r²SCAN": 1.032, "PBEsol": 1.001, "LDA": 1.214, "one-shot HSE06": 0.943, "spread_as_percent_of_the_main_value": 25}, "the_compound's_usual_phase": "monoclinic (P2₁/c)", "the_film's_energy_over_that_phase's_crystal_and_the_gases_meV_per_cation": {"r²SCAN+rVV10": 395.4, "r²SCAN": 344.8, "PBEsol": 338.3, "LDA": 386.8, "one-shot HSE06": 331.7}, "its_own_crystal's_part_of_that_meV_per_cation": {"r²SCAN+rVV10": 34.8, "r²SCAN": 50.0, "PBEsol": 52.3, "LDA": 40.1, "one-shot HSE06": 62.4}, "energy_of_the_change_from_the_bare_film_eV": {"for": "each pair of charges", "r²SCAN+rVV10": -3.727, "r²SCAN": -3.612, "PBEsol": -3.31, "LDA": -3.656, "one-shot HSE06": -3.455, "methods_agree_on_the_sign": "yes"}}, "r²SCAN+rVV10_stress": {"about": "The film's stress beyond its crystal's, as the mean of its two faces. It's positive where a face would shrink, and x is along the cell's first axis.", "excess_stress_N_per_m": {"xx": 3.24, "yy": 2.79, "xy": 0.01}}, "r²SCAN+rVV10_polarisation": {"the_crystal's_bound_charge_by_formal_charges": "1.82 e on each face of the cell (32 μC/cm²), positive on the bottom", "opposite_charge_of_the_moved_ions_e": 1, "cations'_mean_shift_against_the_anions_along_x_y_and_the_normal_A": {"in_the_crystal": [0.205, -0.115, -0.169], "in_the_film's_middle": [0.199, -0.108, -0.121]}, "about_that_shift": "The film's is the crystal's, plus the mean change in each middle cation's offset from the centre of the 8 anions that are its nearest in the unstrained crystal. ", "that_shift_in_the_middle_along_the_crystal's_as_percent_of_it": 88}, "levels_eV": {"the_top's_vacuum_over_the_bottom's": {"r²SCAN+rVV10": 0.53, "r²SCAN": 0.52, "PBEsol": 0.48, "LDA": 0.49}, "about_the_edges": "Against the vacuum beside each face. The film's own edges are its last filled and first empty levels, wherever in the film they lie. The crystal's edges are those of the bulk, placed by the mean potential at the middle layers' cations, so they leave out surface states and confinement.", "the_film's_own_edges": {"r²SCAN+rVV10": {"top": {"ionisation_energy": 7.1, "electron_affinity": 3.49}, "bottom": {"ionisation_energy": 6.57, "electron_affinity": 2.97}, "gap": 3.6}, "one-shot HSE06": {"top": {"ionisation_energy": 7.84, "electron_affinity": 3.03}, "bottom": {"ionisation_energy": 7.32, "electron_affinity": 2.51}, "gap": 4.81}}, "the_crystal's_edges": {"r²SCAN+rVV10": {"top": {"ionisation_energy": 7.68, "electron_affinity": 3.3}, "bottom": {"ionisation_energy": 7.16, "electron_affinity": 2.77}, "gap": 4.39}, "one-shot HSE06": {"top": {"ionisation_energy": 8.43, "electron_affinity": 2.82}, "bottom": {"ionisation_energy": 7.9, "electron_affinity": 2.3}, "gap": 5.61}}, "change_in_the_crystal's_ionisation_energy_from_the_bare_film_as_the_faces'_mean": {"r²SCAN+rVV10": -0.02, "one-shot HSE06": -0.03, "methods_agree_on_the_sign": "too close to tell"}}, "r²SCAN+rVV10_structure": {"about": "Coordinations are Hoppe's effective ones, with their weighted bond lengths. An anion's charge is Bader's, with its hydrogens'. A face's anions are those down to 1.2 Å under its outer layer of cations.", "space_group_within_0.05_A": "P1", "its_cut_leaves_two_like_faces": false, "the_crystal": {"coordination": 6.8, "bond_A": 2.148, "bader_charge_e": 2.68, "anions": ["8 O on 3 cations at 2.12 Å, -1.33 e", "8 O on 4 cations at 2.19 Å, -1.35 e"]}, "layers_of_cations_from_the_top": {"coordination": [5.7, 6.7, 6.7, 6.7, 5.6], "bond_A": [2.122, 2.145, 2.145, 2.143, 2.119], "bader_charge_e": [2.66, 2.69, 2.68, 2.68, 2.66]}, "spacings_between_them_A": [2.96, 2.975, 2.971, 2.973], "their_changes_from_the_crystal's_percent": [-0.2, 0.3, 0.2, 0.2], "each_face's_anions_and_any_foreign_ones_inside": {"top": ["1 F on 2 cations at 2.19 Å, -0.79 e", "3 O on 2 cations at 2.00 Å, -1.26 e", "8 O on 3 cations at 2.15 Å, -1.34 e", "4 O on 4 cations at 2.20 Å, -1.34 e"], "bottom": ["1 F on 1 cation at 1.93 Å, -0.72 e", "3 O on 2 cations at 2.02 Å, -1.28 e", "7 O on 3 cations at 2.17 Å, -1.34 e", "4 O on 4 cations at 2.19 Å, -1.36 e"]}, "cell_A": [[7.175, 0.0, 0.0], [7.143, 12.756, 0.0], [0.0, 0.0, 28.9]], "fractional_positions": {"F": "0.2522 0.6313 0.7569; 0.5361 0.8597 0.2431", "O": "0.2535 0.1361 0.7541; 0.7367 0.4799 0.7454; 0.7430 0.9745 0.7450; 0.3047 0.4327 0.7394; 0.7920 0.1656 0.7386; 0.3029 0.9298 0.7384; 0.7916 0.6677 0.7384; 0.1442 0.8157 0.7202; 0.1376 0.3245 0.7171; 0.6645 0.3406 0.6949; 0.6649 0.8395 0.6936; 0.1248 0.5938 0.6824; 0.5115 0.6333 0.6818; 0.5180 0.1338 0.6810; 0.1188 0.0907 0.6807; 0.9307 0.9741 0.6535; 0.9295 0.4781 0.6532; 0.3993 0.3214 0.6430; 0.3980 0.8200 0.6427; 0.9836 0.2711 0.6387; 0.9809 0.7723 0.6386; 0.4698 0.4960 0.6362; 0.4681 0.9974 0.6359; 0.7997 0.6686 0.6147; 0.8007 0.1676 0.6135; 0.3271 0.1795 0.5913; 0.3245 0.6789 0.5913; 0.7873 0.4336 0.5812; 0.7883 0.9322 0.5807; 0.1783 0.4742 0.5781; 0.1793 0.9731 0.5779; 0.5855 0.3194 0.5504; 0.5857 0.8180 0.5499; 0.0523 0.6668 0.5396; 0.0548 0.1659 0.5396; 0.6416 0.6144 0.5358; 0.6425 0.1133 0.5356; 0.1299 0.3385 0.5336; 0.1302 0.8380 0.5329; 0.4596 0.0098 0.5127; 0.4594 0.5104 0.5116; 0.9869 0.5208 0.4890; 0.9876 0.0193 0.4890; 0.4454 0.2740 0.4779; 0.4448 0.7736 0.4765; 0.8353 0.3183 0.4756; 0.8333 0.8188 0.4741; 0.2480 0.1577 0.4472; 0.2399 0.6615 0.4469; 0.7111 0.5104 0.4381; 0.7113 0.0091 0.4376; 0.3064 0.9545 0.4332; 0.3037 0.4553 0.4331; 0.7901 0.1806 0.4310; 0.7894 0.6814 0.4297; 0.1202 0.3520 0.4113; 0.1190 0.8527 0.4076; 0.6499 0.3611 0.3864; 0.6468 0.8627 0.3839; 0.1049 0.1132 0.3744; 0.1022 0.6167 0.3740; 0.4915 0.1599 0.3716; 0.4967 0.6591 0.3713; 0.8894 0.0098 0.3469; 0.9031 0.5007 0.3464; 0.3756 0.3480 0.3351; 0.9702 0.2923 0.3338; 0.3692 0.8509 0.3331; 0.4473 0.5198 0.3305; 0.9647 0.7950 0.3271; 0.4456 0.0232 0.3267; 0.7762 0.6909 0.2980; 0.7601 0.2060 0.2937; 0.2956 0.2044 0.2784; 0.3124 0.6856 0.2769; 0.7673 0.4493 0.2744; 0.7645 0.9647 0.2726; 0.1154 0.0142 0.2719; 0.1481 0.4974 0.2706", "Zr": "0.9749 0.9984 0.7206; 0.9774 0.4979 0.7204; 0.9965 0.2287 0.7158; 0.4577 0.0158 0.7157; 0.9781 0.7376 0.7125; 0.4714 0.5062 0.7124; 0.4691 0.2725 0.7123; 0.4711 0.7722 0.7119; 0.6622 0.3373 0.6177; 0.6563 0.8402 0.6171; 0.6431 0.5845 0.6156; 0.6456 0.0826 0.6156; 0.1392 0.6063 0.6108; 0.1424 0.1059 0.6106; 0.1273 0.3521 0.6080; 0.1270 0.8523 0.6070; 0.3205 0.1783 0.5146; 0.3194 0.6788 0.5141; 0.3083 0.4235 0.5115; 0.3101 0.9223 0.5109; 0.7991 0.4501 0.5091; 0.7976 0.9490 0.5085; 0.7862 0.1948 0.5058; 0.7866 0.6949 0.5043; 0.9800 0.0208 0.4132; 0.9780 0.5213 0.4122; 0.9740 0.2634 0.4099; 0.9648 0.7673 0.4066; 0.4564 0.2908 0.4058; 0.4454 0.5380 0.4037; 0.4586 0.7923 0.4037; 0.4515 0.0340 0.4012; 0.6522 0.3628 0.3137; 0.6133 0.6060 0.3046; 0.6404 0.8634 0.3043; 0.6117 0.1105 0.3040; 0.1209 0.1320 0.3038; 0.1222 0.6266 0.3030; 0.0853 0.8969 0.3001; 0.1012 0.3858 0.2998"}}, "notes_on_the_results": {"doubts": ["By formal charges, the crystal's polarisation and any moved ions leave over 11 μC/cm² on each face. So its energy and stress include those of the field and the changed polarisation throughout it, and aren't its faces' own."]}, "run_times": ["a crystal's r²SCAN+rVV10 relaxation in VASP, with steps from PET-MAD, 2 runs (12 atoms): 274 to 1,361 s each on 16 vCPUs (AMD EPYC).", "a search of the faces with the learned potential PET-MAD, 5 runs (60 to 121 atoms): 288 to 852 s each on 16 vCPUs (AMD EPYC, Intel Xeon).", "a film's r²SCAN+rVV10 relaxation in VASP, with steps from PET-MAD, 3 runs (121 atoms): 1,324 to 3,565 s each on 32 vCPUs (AMD EPYC, Intel Xeon).", "relaxations with the learned potential PET-MAD, 2 runs (60 to 121 atoms): 46 to 103 s each on 8 vCPUs (Intel Xeon).", "a film's single points in VASP, in r²SCAN+rVV10, r²SCAN, PBEsol and the LDA, with Bader's charges by critic2 (121 atoms): 2,847 s on 32 vCPUs (Intel Xeon).", "a film's one-shot HSE06 single point in VASP, after one in r²SCAN+rVV10 (121 atoms): 2,586 s on 32 vCPUs (AMD EPYC).", "a crystal's single points in VASP, in r²SCAN+rVV10, r²SCAN, PBEsol and the LDA, with Bader's charges by critic2, 2 runs (12 to 24 atoms): 209 to 554 s each on 8 vCPUs (AMD EPYC, Intel Xeon).", "a crystal's one-shot HSE06 single point in VASP, after one in r²SCAN+rVV10 (24 atoms): 256 s on 16 vCPUs (Intel Xeon).", "a crystal's single points in VASP, in r²SCAN+rVV10, r²SCAN, PBEsol and the LDA, with Bader's charges by critic2, 2 runs (12 atoms): 179 to 240 s each on 16 vCPUs (AMD EPYC).", "a crystal's one-shot HSE06 single point in VASP, after one in r²SCAN+rVV10, 3 runs (12 atoms): 171 to 297 s each on 8 vCPUs (AMD EPYC).", "a film's r²SCAN+rVV10 relaxation in VASP, with steps from PET-MAD, 3 runs (60 atoms): 636 to 2,165 s each on 16 vCPUs (AMD EPYC).", "a film's single points in VASP, in r²SCAN+rVV10, r²SCAN, PBEsol and the LDA, with Bader's charges by critic2 (60 atoms): 2,123 s on 16 vCPUs (AMD EPYC).", "a film's one-shot HSE06 single point in VASP, after one in r²SCAN+rVV10 (60 atoms): 1,203 s on 16 vCPUs (AMD EPYC).", "a molecule's r²SCAN+rVV10 relaxation in VASP, and its single points in the other functionals, 2 runs (2 to 3 atoms): 457 to 496 s each on 16 vCPUs (AMD EPYC)."]}